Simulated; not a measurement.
{"formula": "TiNiAs", "space_group": "Pnma", "property": "orbital make-up of the electronic states", "method": {"name": "r²SCAN, with Löwdin's projections of the states", "program": "our DFT code", "known_error": "In our tests on 61 crystals, our DFT code and VASP agreed within 0.05 eV on a centre and 1 point on a share nine times in ten, but another choice of orbitals often changes a share by 10 to 60% of itself, and typically moves a centre by 0.1 eV, or by 0.3 for an early metal's d and 0.7 for a metal's p."}, "notes": ["Our DFT code projects the states on free atoms' orbitals, made orthogonal by Löwdin's method, and our own script averages over energy, so counts and shares are approximate.", "A shell's centre is the mean energy of the middle 80% of its filled states, over all its element's atoms, and its marks are the means around their 10% and 90% points. Its count includes its share of the bonds, so a formally empty shell has one too.", "Energies are from the Fermi level, and states are counted down to −12 eV, or −17 for Ti 3d, As 4s and As 4p. A shell may have gaps between its marks, so its centre is a mean and needn't be a level. Weight in a distant band can pull a mark far out, and the centre too.", "Densities of states are of both spins, and are converged to about 5%, except beside narrow peaks and in dips. Those at the Fermi level are averaged over about 0.1 eV, so beside a steep edge they take in its tail.", "The rest of the states lies in shells that aren't named, such as most elements' outer s, or in no orbital, as between the atoms. Most metals' empty p shells aren't projected on, so their neighbours' counts and shares take in part of that weight."], "caution": "The crystal's structure or ground state is in some doubt; see the notes after the results.", "values": {"filled_shells": {"Ti 3d": {"electrons_per_atom": 3.1, "centre_eV": -2.26, "lower_mark_eV": -6.3, "upper_mark_eV": -0.2}, "Ni 3d": {"electrons_per_atom": 8.9, "centre_eV": -2.52, "lower_mark_eV": -4.5, "upper_mark_eV": -1.1}, "As 4s": {"electrons_per_atom": 1.5, "centre_eV": -12.86, "lower_mark_eV": -13.7, "upper_mark_eV": -10.2}, "As 4p": {"electrons_per_atom": 3.9, "centre_eV": -5.14, "lower_mark_eV": -7.1, "upper_mark_eV": -2.4}}, "states_at_the_fermi_level_per_eV_per_atom": 0.65, "mean_states_per_eV_per_atom_in_ranges_from_the_fermi_level": {"−1.5 to 0 eV": 0.65, "−0.3 to 0 eV": 0.86, "0 to 0.3 eV": 0.69, "0 to 1.5 eV": 0.81}, "shares_at_the_fermi_level_percent": {"Ti 3d": 62, "Ni 3d": 28, "As 4p": 5, "the rest": 5}, "states_at_the_fermi_level_per_eV_per_atom_of_its_element": {"Ti 3d": 1.21, "Ni 3d": 0.54, "As 4s": 0.007, "As 4p": 0.1}}, "structure": {"cell": {"a": 6.213, "b": 3.702, "c": 7.101}, "sites": [["Ti", "4c", 0.0247, 0.25, 0.1778], ["Ni", "4c", 0.1485, 0.25, 0.565], ["As", "4c", 0.2683, 0.25, 0.8788]], "relaxed_in": "r²SCAN", "starting_structure": "a calculated one from the Materials Project"}, "ground_state": {"method": "r²SCAN", "program": "our DFT code", "energy_above_hull_meV_per_atom": 0, "magnetic_order": "none"}, "notes_on_the_results": {"notes": ["Within 1.5 eV of the Fermi level the density of states, per eV and atom and averaged over about 0.1 eV, is highest (1.32) at +1.05 eV. Within 1.5 eV of the Fermi level it is lowest (0.12) at −0.55 eV.", "The remaining notes are on the crystal's structure and ground state.", "Learned potentials relaxed some other structures of this formula and put them higher, and DFT didn't calculate them, so one may still be lower."]}, "run_times": {"this_property": ["Our DFT code, r²SCAN single point with density of states (12 atoms, 300 k-points, 1,980-point k-mesh for the density of states): 25 s on 16 vCPUs (AMD EPYC)."]}}